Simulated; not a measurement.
{"formula": "Mg4ZrN4", "space_group": "P-1", "property": "Bader charges", "method": {"name": "r²SCAN, with Bader's analysis of the density", "program": "our DFT code", "known_error": "In our tests on over 100 crystals, our DFT code's and VASP's mean charges of an element differed by 0.01 e in the median, and by about 0.3 e at most, in perchlorates, where our DFT code's match a calculation with all the electrons."}, "notes": ["Sites are numbered by element in the order of the structure's list, and are given only where an element's atoms differ by 0.05 e or more.", "A Bader charge is not an oxidation state: in a salt it's usually smaller, and in an alloy it also counts how the atoms share the space.", "Our own script averages the atoms' charges, and gives any maximum of the density on a bond between two like atoms of a non-metal or metalloid to those atoms.", "The remaining notes are on the crystal's structure and ground state.", "The gap in r²SCAN is typically 20 to 30% too narrow, by our tests."], "values": {"mean_charges_e": {"Mg": 1.69, "Zr": 2.17, "N": -2.23}, "charges_of_unlike_sites_e": {"N1": -2.25, "N2": -2.21, "N3": -2.17, "N4": -2.27}, "mean_basin_volumes_Å3": {"Mg": 5.5, "Zr": 12.5, "N": 20.2}}, "structure": {"cell": {"a": 5.596, "b": 5.639, "c": 8.385, "alpha": 70.53, "beta": 81.18, "gamma": 67.37}, "sites": [["Mg", "2i", 0.2175, 0.3341, 0.2824], ["Mg", "2i", 0.2402, 0.5535, 0.9287], ["Mg", "2i", 0.2445, 0.9963, 0.0808], ["Mg", "2i", 0.2572, 0.7359, 0.5003], ["Zr", "2i", 0.2306, 0.1092, 0.7172], ["N", "2i", 0.0056, 0.0846, 0.3043], ["N", "2i", 0.0219, 0.3168, 0.8826], ["N", "2i", 0.3465, 0.3388, 0.4947], ["N", "2i", 0.4952, 0.8009, 0.8993]], "relaxed_in": "r²SCAN", "starting_structure": "a calculated one from the Materials Project"}, "ground_state": {"method": "r²SCAN", "program": "our DFT code", "energy_above_hull_meV_per_atom": 115, "magnetic_order": "none"}, "run_times": {"this_property": ["Our DFT code, r²SCAN single point with Bader charges (18 atoms, 196 k-points): 10 s on 16 vCPUs (AMD EPYC)."]}}